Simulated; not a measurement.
{"formula": "Ti2Rh5Al", "space_group": "Pbam", "property": "orbital make-up of the electronic states", "method": {"name": "r²SCAN, with Löwdin's projections of the states", "program": "our DFT code", "known_error": "In our tests on 61 crystals, our DFT code and VASP agreed within 0.05 eV on a centre and 1 point on a share nine times in ten, but another choice of orbitals often changes a share by 10 to 60% of itself, and typically moves a centre by 0.1 eV, or by 0.3 for an early metal's d and 0.7 for a metal's p."}, "notes": ["Our DFT code projects the states on free atoms' orbitals, made orthogonal by Löwdin's method, and our own script averages over energy, so counts and shares are approximate.", "A shell's centre is the mean energy of the middle 80% of its filled states, over all its element's atoms, and its marks are the means around their 10% and 90% points. Its count includes its share of the bonds, so a formally empty shell has one too.", "Energies are from the Fermi level, and states are counted down to −12 eV, or −17 for Ti 3d and Al 3p. A shell may have gaps between its marks, so its centre is a mean and needn't be a level. Weight in a distant band can pull a mark far out, and the centre too.", "Densities of states are of both spins, and are converged to about 5%, except beside narrow peaks and in dips. Those at the Fermi level are averaged over about 0.1 eV, so beside a steep edge they take in its tail.", "The rest of the states lies in shells that aren't named, such as most elements' outer s, or in no orbital, as between the atoms. Most metals' empty p shells aren't projected on, so their neighbours' counts and shares take in part of that weight."], "structure": {"cell": {"a": 5.338, "b": 10.499, "c": 3.977}, "sites": [["Ti", "4g", 0.177, 0.1394, 0], ["Rh", "2b", 0, 0, 0.5], ["Rh", "4g", 0.1893, 0.39, 0], ["Rh", "4h", 0.0763, 0.7442, 0.5], ["Al", "2d", 0, 0.5, 0.5]], "relaxed_in": "r²SCAN", "starting_structure": "a calculated one from the Alexandria database"}, "values": {"filled_shells": {"Ti 3d": {"electrons_per_atom": 2.7, "centre_eV": -2.65, "lower_mark_eV": -4.9, "upper_mark_eV": -0.7}, "Rh 4d": {"electrons_per_atom": 8.3, "centre_eV": -2.86, "lower_mark_eV": -4.8, "upper_mark_eV": -0.9}, "Al 3p": {"electrons_per_atom": 2.3, "centre_eV": -3.48, "lower_mark_eV": -5.6, "upper_mark_eV": -0.8}}, "states_at_the_fermi_level_per_eV_per_atom": 0.54, "mean_states_per_eV_per_atom_in_ranges_from_the_fermi_level": {"−1.5 to 0 eV": 0.94, "−0.3 to 0 eV": 0.56, "0 to 0.3 eV": 0.47, "0 to 1.5 eV": 0.61}, "shares_at_the_fermi_level_percent": {"Rh 4d": 72, "Ti 3d": 14, "Al 3p": 4, "the rest": 9}, "states_at_the_fermi_level_per_eV_per_atom_of_its_element": {"Ti 3d": 0.31, "Rh 4d": 0.62, "Al 3p": 0.19}}, "ground_state": {"method": "r²SCAN", "program": "our DFT code", "energy_above_hull_meV_per_atom": 0, "magnetic_order": "none"}, "notes_on_the_results": {"notes": ["Within 1.5 eV of the Fermi level the density of states, per eV and atom and averaged over about 0.1 eV, is highest (1.89) at the upper end of that range. Within 1.5 eV of the Fermi level it is lowest (0.13) at +0.65 eV."]}, "run_times": {"this_property": ["Our DFT code, r²SCAN single point with density of states (16 atoms, 252 k-points, 1,428-point k-mesh for the density of states): 35 s on 16 vCPUs (AMD EPYC)."]}}